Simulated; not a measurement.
{"formula": "AuNpCl6", "space_group": "P-1", "property": "magnetic ordering temperature, exchange couplings and magnons", "method": {"name": "r²SCAN+rVV10 fit to collinear orders' energies, with a classical Monte Carlo", "program": "The DFT code and UppASD 6.0.2", "known_error": "Our tests had too few crystals with such spins to give its error."}, "notes": ["These values belong to the calculated collinear order, which may well not be the real one, and another order would have others.", "The couplings are from the energies of collinear orders, with the relaxed crystal held. 20 runs were made, in cells of up to 32 atoms. The k-meshes have 24 to 60 points.", "The Curie–Weiss temperature is much rougher than an ordering temperature, and can have the wrong sign where couplings compete.", "With the same couplings, quantum spins S would have mean-field and Curie–Weiss temperatures (S + 1)/S times as large as these classical ones.", "The remaining notes are on the crystal's structure and ground state.", "A partly filled 5f shell has several states in r²SCAN, and a calculation can end in one that is up to 0.1 eV per atom above the lowest, with another gap and another ranking of the magnetic orders.", "The ground state's moments on neptunium are the spins alone, without the orbital moments that spin–orbit coupling brings. The real moments on neptunium, and their order, may be quite different, or they may vanish.", "r²SCAN puts the filled 5f levels of neptunium too high and the empty ones too low, so the real gap may be much wider than r²SCAN's, as it was by 1.5 to 2 eV in our tests of three dioxides.", "With spin–orbit coupling a gap in r²SCAN+rVV10 is usually too narrow, so it needn't be nearer the real one than the gap without.", "r²SCAN+rVV10 can choose the wrong magnetic order, or give one to a crystal that really has none."], "caution": "Some of these results are doubtful; see the notes after them.", "values": {"neel_temperature_K": null}, "structure": {"cell": {"a": 6.206, "b": 6.454, "c": 8.018, "alpha": 87.76, "beta": 129.12, "gamma": 113.1}, "sites": [["Au", "1a", 0, 0, 0], ["Np", "1e", 0.5, 0.5, 0], ["Cl", "2i", -0.0725, 0.1236, 0.7043], ["Cl", "2i", 0.24, 0.7318, 0.7722], ["Cl", "2i", 0.4286, 0.5828, 0.2562]], "relaxed_in": "r²SCAN+rVV10", "starting_structure": "a calculated one from the Alexandria database"}, "ground_state": {"method": "r²SCAN+rVV10", "program": "dft", "energy_above_hull_meV_per_atom": 77, "magnetic_order": "antiferromagnetic"}, "notes_on_the_results": {"notes": ["Because of the f moments of Np, none of the figures below is given as a value.", "They are fitted to E = −Σ J e·e over pairs of unit vectors, so a positive J favours parallel spins. There are 7 couplings, out to 8.7 Å, which take in those of longer bonds. The fit misses the energies by 0.00 meV per spin, where those energies span 0.61 meV per spin. The spins are Np 2.0 μB, by the orders' net moments. Spin–orbit coupling is left out, and the functional describes the f moments of Np badly, so what follows may be far from the truth. One of the orders lies 0.20 meV per spin below the calculated order.", "The chief couplings in meV, each with the first atom's number of such neighbours and how their spins lie: Np–Np +0.15 (2 at 6.21 Å, parallel), +0.03 (2 at 6.33 Å, opposed), +0.10 (2 at 6.45 Å, parallel), +0.07 (2 at 6.98 Å, parallel), +0.05 (2 at 7.37 Å, opposed), 0.00 (2 at 8.02 Å, opposed), +0.01 (2 at 8.69 Å, opposed).", "All of one atom's couplings add up to: Np +0.44 meV. In such a sum each counts as positive where it favours this order. In the model, parallel spins lie 0.19 meV per spin below this order, with the structure held.", "Cooled in UppASD, the model ends in another collinear order, 0.19 meV per spin below this order. That gain is 47.1% of the cooled state's energy. In that state the Np–Np pairs at 6.33 Å that are opposed in this order have a mean cosine of +1.00, and the Np–Np pairs at 7.37 Å that are opposed in this order have a mean cosine of +1.00.", "In a classical Monte Carlo (UppASD) the cooled state orders at 2.4 K, against 3.2 K in mean field. That state isn't the collinear order that was calculated. The Curie–Weiss temperature is +3.2 K for these classical spins.", "The remaining notes are on the crystal's structure and ground state.", "The crystal's relaxation moved far from the starting structure."]}, "run_times": {"this_property": ["r²SCAN+rVV10 single point, 24 runs (spin-polarised): from 49 s (16 atoms, 48 k-points) to 16 min (32 atoms, 24 k-points) on 16 vCPUs (Intel Xeon), summing to 70 min.", "UppASD, classical Heisenberg Monte Carlo temperature scan with the model's ground state (2 spins and 14 couplings per cell, supercells of some thousands of spins): 32 s on 16 vCPUs (AMD EPYC).", "Together these used 19 vCPU-hours."]}}